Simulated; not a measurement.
{"formula": "CaPtAs", "space_group": "I4_1md", "property": "optical response and colour of a metal", "method": {"name": "r²SCAN", "program": "dft", "known_error": "In our tests on 21 metals, its reflectance near 633 nm missed the measured one by 4 percentage points in the median, but by 19 to 28 in copper, TiN and AuAl₂, and in an earlier test by 38 in VN."}, "notes": ["The spectrum is that of independent particles, without local fields or spin–orbit coupling. The free electrons' damping isn't calculated, but taken as 0.1 eV. The transitions between bands are smeared by 0.1 eV, and their lifetimes, which would smooth peaks and dips, are left out.", "A reflectance is a flat surface's at normal incidence, and the colour is that of its mirror reflection in daylight. They and ε are means over polarisations. The film is free-standing and has that mean ε, and the sunlight is AM1.5G. The sphere is far smaller than the wavelength, and a value for a range is a mean over photon energy. The dip is the lowest clear local minimum from 390 to 750 nm, and its place is only rough.", "The lowest plasmon is taken as the first energy at which ε₁ rises through zero with an ε₂ under 2, or under 5 if that zero is sharp. The strongest peak of energy loss can lie far higher. Over 8 eV ε₁ often grazes zero, so the plasmon can be many eV wide, and another zero could have counted. Its energy hasn't been tested against measurement.", "The remaining notes are on the crystal's structure and ground state.", "A crystal with this formula and space group has been made, but this one began from another, predicted structure, and needn't have the same arrangement of atoms."], "structure": {"cell": {"a": 4.138, "c": 14.906}, "sites": [["Ca", "4a", 0, 0, 0], ["Pt", "4a", 0, 0, 0.4174], ["As", "4a", 0, 0, 0.5805]], "relaxed_in": "r²SCAN", "starting_structure": "a calculated one from the Alexandria database"}, "values": {"unscreened_plasma_energy_of_free_electrons_eV": 3.82, "least_unscreened_plasma_energy_over_polarisations_eV": 3.45, "polarisation_of_plasmon_and_onset": "across c", "lowest_plasmon_eV": 14.3, "interband_onset_eV": null, "reflectance_percent": {"450 nm": 40, "550 nm": 43, "633 nm": 40, "650 nm": 40}, "permittivity_at_633_nm": {"ε1": 1.9, "ε2": 16}, "dip_in_reflectance": {"wavelength_nm": 600, "reflectance_percent": 38}, "interband_ε2": {"0.5 eV": 48, "0.75 eV": 17, "1 eV": 14, "1.25 eV": 15, "1.5 eV": 11, "2 eV": 15, "3 eV": 7.9, "5 eV": 5.7}, "colour_CIELAB": {"L*": 71, "a*": -5, "b*": 3, "C*": 6}, "sunlight_absorbed_by_an_opaque_piece_percent": 52, "daylight_through_a_10_nm_film_percent": 35, "width_of_hyperbolic_range_eV": 0.0, "absorption_of_a_small_sphere_in_water_um2_per_um3": {"400 to 700 nm": 19, "700 to 1350 nm": 11}, "mean_interband_ε2_from_800_to_2500_nm": 18}, "ground_state": {"method": "r²SCAN", "program": "dft", "energy_above_hull_meV_per_atom": 0, "magnetic_order": "none"}, "notes_on_the_results": {"notes": ["The free electrons' plasma energy is 3.82 eV (4.0 across c and 3.5 along c). The plasmon is given for light polarised across c, where the crystal conducts best. That polarisation's ε₁ first rises through zero at 1.12 eV, but with an ε₂ of 11 that is too damped to count as a plasmon. The lowest zero that is sharp, or has little loss, is the plasmon at 14.30 eV.", "Up to 8 eV, the mean ε₂ of the transitions between bands has local peaks of 49 at 0.5 eV, 16 at 2.0 eV, 8.4 at 3.6 eV and 6.2 at 5.2 eV. For light polarised across c, the ε₂ of the transitions between bands is already over 1 at 0.3 eV, the lowest energy that is looked at, so no onset is given. A clear window, in which it stays under 1 just above the plasmon, is looked for only where the plasmon lies under 5 eV.", "At 633 nm, by axis, ε is 1.8 + 6.2i across c and 2.0 + 36i along c. Depending on the polarisation, it reflects 29% across c and 62% along c, a contrast of 32 points by the unrounded values.", "Between 0.5 and 5 eV, a small sphere of it in water absorbs with its most prominent peak at 4.16 eV, where its cross-section for each volume is 53 μm² per μm³ and ε is 0.29 + 5.6i for the polarisation that absorbs most. The sphere's plasmon needs ε₁ near −3.5 and a small ε₂.", "From 1.99 eV to 3.97 eV, ε₁ is negative for one polarisation and positive for another, and that is the widest of several such stretches. But to count as hyperbolic it has to be larger in size than ε₂ in both, and no such range is 0.05 eV wide. Within that stretch it comes nearest at 2.67 eV, where ε is 5.7 + 6.0i across c and −7.0 + 7.3i along c."]}, "run_times": {"this_property": ["r²SCAN single point with independent-particle optics (6 atoms, 512 k-points, 101 bands, k·p interpolation between the k-points): 69 s on 4 vCPUs (AMD EPYC)."]}}